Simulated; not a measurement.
{"formula": "Mg3HgBr8", "space_group": "R-3m", "property": "spin–orbit splittings at the band edges", "method": {"name": "r²SCAN with spin–orbit coupling", "program": "dft", "known_error": "In our tests on 11 semiconductors with no atom heavier than tellurium, r²SCAN's split-off energies were typically 5% under the measured ones (in Carrier and Wei, arXiv:cond-mat/0403409), while its gaps are usually too narrow, and its spin splittings have had only one test against measurement (Sakano et al., arXiv:1205.3005)."}, "notes": ["The bands, and so the gap, were made self-consistent with spin–orbit coupling, with no atom moved.", "The crystal has an inversion, which with time reversal keeps every level twofold, so no band's spins are split.", "Coordinates of k are in the reciprocal axes of the conventional cell.", "The remaining notes are on the crystal's structure and ground state.", "The gap of a halide in r²SCAN+rVV10 is typically 25 to 35% too narrow, by our tests."], "values": {"r²SCAN_gap_without_the_coupling_eV": 2.16, "r²SCAN_gap_with_the_coupling_eV": 2.14, "valence_top_at": "zone-boundary point k = (0, 0.5, 1)", "conduction_bottom_at": "Γ", "valence_spin_splitting_meV": 0, "valence_spin_splitting_coefficient_α_eV_Å": 0, "conduction_spin_splitting_meV": 0, "conduction_spin_splitting_coefficient_α_eV_Å": 0}, "structure": {"cell": {"a": 7.774, "c": 18.873}, "sites": [["Mg", "9d", 0.5, 0, 0.5], ["Hg", "3b", 0, 0, 0.5], ["Br", "6c", 0, 0, 0.2459], ["Br", "18h", 0.1597, 0.8403, 0.0854]], "relaxed_in": "r²SCAN+rVV10", "starting_structure": "a calculated one from the Alexandria database"}, "ground_state": {"method": "r²SCAN+rVV10", "program": "dft", "energy_above_hull_meV_per_atom": 16, "magnetic_order": "none"}, "notes_on_the_results": {"notes": ["Without the coupling, neither edge is a threefold level that lies clear of the other bands, so no split-off energy is given.", "The remaining notes are on the crystal's structure and ground state.", "The crystal's relaxation began in space group C2/m with 12 atoms in the primitive cell, and ended within 0.03 Å of the higher symmetry of space group R-3m."]}, "run_times": {"this_property": ["r²SCAN single point, 2 runs (12 atoms): 9 s (3×3×3 k-mesh) and 25 s (5×5×5 k-mesh) on 4 vCPUs (Intel Xeon).", "r²SCAN single point with band energies (12 atoms, 3×3×3 k-mesh, bands at 81 k-points): 9 s on 16 vCPUs (Intel Xeon).", "r²SCAN single point with band energies (12 atoms, 3×3×3 k-mesh, bands at 45 k-points): 22 s on 4 vCPUs (Intel Xeon).", "r²SCAN+SOC single point with band energies (12 atoms, 3×3×3 k-mesh, with a search for the band edges over many further k-points): 8 s on 16 vCPUs (Intel Xeon).", "Together these used 8.3 vCPU-minutes."]}}